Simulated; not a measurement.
{"formula": "C6H16B10", "space_group": "P-1", "property": "band gap", "method": {"name": "HSE06, without phonons or spin–orbit coupling, but for the values that name the coupling", "program": "dft", "known_error": "In our tests on crystals of molecules or rare-gas atoms, HSE06's gap was 2 to 4.6 eV narrower than our G₀W₀'s and 3.8 narrower than one measured band gap, though 0.3 above one edge of absorption."}, "notes": ["Coordinates of k are in the reciprocal axes of the conventional cell."], "values": {"band_gap_eV": 5.37, "gap_type": "indirect, but nearly direct", "valence_top_at": "zone-boundary point k = (0, 0.5, 0.5)", "conduction_bottom_at": "zone-boundary point k = (0.5, 0, −0.5)", "least_direct_gap_eV": 5.39, "least_direct_gap_at": "zone-boundary point k = (0.5, 0, −0.5)", "band_gap_with_spin_orbit_eV": 5.37}, "structure": {"cell": {"a": 6.937, "b": 7.784, "c": 11.476, "alpha": 75.28, "beta": 85.73, "gamma": 69.1}, "sites": [["C", "2i", 0.015, 0.2699, 0.1756], ["C", "2i", 0.0514, 0.3609, 0.2511], ["C", "2i", 0.1343, 0.6571, 0.927], ["C", "2i", 0.1532, 0.0661, 0.2059], ["C", "2i", 0.217, 0.2423, 0.3455], ["C", "2i", 0.2914, 0.0463, 0.321], ["H", "2i", 0.0307, 0.4903, 0.7533], ["H", "2i", 0.0479, -0.0256, 0.6078], ["H", "2i", 0.0573, 0.1215, 0.8226], ["H", "2i", 0.055, 0.6803, 1.0107], ["H", "2i", 0.1574, 0.2378, 0.4368], ["H", "2i", 0.1656, 0.592, 0.411], ["H", "2i", 0.2206, 0.5062, 0.9388], ["H", "2i", 0.2438, 0.7323, 0.9128], ["H", "2i", 0.2546, 0.977, 0.0111], ["H", "2i", 0.3434, 0.297, 0.3384], ["H", "2i", 0.3119, 0.2447, 0.8677], ["H", "2i", 0.3289, 0.0815, 0.6442], ["H", "2i", 0.3588, 0.8199, 0.5223], ["H", "2i", 0.369, 0.5611, 0.1659], ["H", "2i", 0.3709, 0.4768, 0.6185], ["H", "2i", 0.4427, 0.18, 0.1315], ["B", "2i", 0.1026, 0.865, 0.2158], ["B", "2i", 0.1034, 0.9455, 0.3459], ["B", "2i", 0.2324, 0.7061, 0.3511], ["B", "2i", 0.29, 0.9241, 0.116], ["B", "2i", 0.3474, 0.8297, 0.4183], ["B", "2i", 0.3487, 0.6906, 0.2085], ["B", "2i", 0.4089, 0.0419, 0.1833], ["B", "2i", 0.4635, 0.1982, 0.811], ["B", "2i", 0.4655, 0.1112, 0.6815], ["B", "2i", 0.5006, 0.6682, 0.3341]], "relaxed_in": "r²SCAN+rVV10", "starting_structure": "a measured one from the Crystallography Open Database"}, "ground_state": {"method": "r²SCAN+rVV10", "program": "dft", "energy_above_hull_meV_per_atom": 102, "band_gap_eV": 4.5, "magnetic_order": "none"}, "notes_on_the_results": {"notes": ["Spin–orbit coupling doesn't change the gap in r²SCAN on this structure, and so is taken not to change HSE06's.", "The remaining notes are on the crystal's structure and ground state.", "Its volume ends 8% smaller than in the measured structure from which it began. The calculation leaves out thermal and zero-point expansion."]}, "run_times": {"this_property": ["HSE06 single point with band energies (64 atoms, 12 k-points, bands at 6 k-points): 23 s on 16 vCPUs (AMD EPYC).", "r²SCAN single point, 2 runs (64 atoms): 5 s (18 k-points) and 17 s (80 k-points) on 16 vCPUs (AMD EPYC).", "r²SCAN single point with band energies, 3 runs (64 atoms, 18 k-points): from 15 s (bands at 30 k-points) to 35 s (bands at 45 k-points) on 16 vCPUs, summing to 84 s.", "r²SCAN+SOC single point with band energies (64 atoms, 18 k-points, with a search for the band edges over many further k-points): 20 s on 16 vCPUs (AMD EPYC).", "Together these used 40 vCPU-minutes.", "Of these, the runs added for a study of the band edges with spin–orbit coupling (methods run: r²SCAN, r²SCAN+SOC) used 34 vCPU-minutes.", "A calculation may also rest on runs that weren't added for it."]}}